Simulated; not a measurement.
{"formula": "Zr2Ti", "space_group": "P-62m", "property": "pair of antisites", "of": {"defect": "Ti and Zr on each other's sites", "charge": 0}, "method": {"name": "r²SCAN supercell, relaxed in a fixed cell", "program": "dft", "known_error": "It wasn't checked against measurement; in our tests larger cells changed it by up to 0.52 eV, and may change it by more where the two atoms aren't neighbours or leave their sites."}, "notes": ["An element's sites are numbered in the order in which the structure lists them."], "caution": "The crystal's structure or ground state is in some doubt; see the notes after the results.", "values": {"energy_to_exchange_two_nearby_atoms_eV": null}, "structure": {"cell": {"a": 5.475, "c": 4.981}, "sites": [["Zr", "1a", 0, 0, 0], ["Zr", "3g", 0.347, 0, 0.5], ["Ti", "2c", "1/3", "2/3", 0]], "relaxed_in": "r²SCAN", "starting_structure": "a calculated one from the Open Quantum Materials Database"}, "ground_state": {"method": "r²SCAN", "program": "dft", "energy_above_hull_meV_per_atom": 64, "magnetic_order": "antiferromagnetic"}, "notes_on_the_results": {"notes": ["Its energy isn't settled. The crystal itself has a lower form, into which the defect lets it relax. With both atoms back on their own sites, the supercell of 48 atoms relaxes to 6 meV per atom under the crystal, or 0.30 eV in all. There Ti has moved furthest, by 0.29 Å, and to within 0.1 Å the space group is Ama2. In a metal, so small a gain may come from the sampling of k-points. It changes the moments of atoms over 5.4 Å away by up to 0.7 μB, so the supercell has left the crystal's magnetic state. In a supercell of 48 atoms that repeats every 10.0 Å, the calculation gave −0.07 eV for the exchange of Ti–Zr2 (3.07 Å). The swap is set against the supercell relaxed without it, which lies 0.30 eV under the undistorted crystal. A lone swap's energy in this crystal may be very different, so nothing here counts as a value. A learned potential (PET-OMat) gave DFT its first guess.", "The remaining notes are on the crystal's structure and ground state.", "Another structure of this formula, one from OQMD in space group Cmcm, lies 21 meV per atom below the crystal.", "Only some starts reach its moments, and DFT often gives such a metal moments that the real one lacks, so this one's may not be real."]}, "run_times": {"this_property": ["The learned potential PET-OMat, relaxations of a supercell with an antisite pair (48 atoms, 2 defect positions): 35 s on 16 vCPUs (AMD EPYC).", "r²SCAN relaxation in a fixed cell, 6 runs (48 atoms, 3×3×3 k-mesh, spin-polarised): from 11 min (7 steps) to 24 min (11 steps) on 16 vCPUs (Intel Xeon), summing to 1.8 h.", "r²SCAN single point, 19 runs: from 38 s (6 atoms, 1,296 k-points, spin-polarised) to 10 min (48 atoms, 3×3×3 k-mesh, spin-polarised) on 16 vCPUs, summing to 2.2 h.", "r²SCAN single point (6 atoms, 6×6×6 k-mesh, spin-polarised): 28 s on 4 vCPUs (Intel Xeon).", "Together these used 64 vCPU-hours.", "Its runs, timed or not, include those on the perfect crystal."]}}